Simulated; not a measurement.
{"property": "segregation of a dopant, solute or vacancy to a planar fault", "host": "Ag", "host_structure": "fcc", "fault": "coherent twin boundary on (1 1 1)", "guest": "Au on a site of Ag", "series": ["Guests on sites of Ag at the coherent twin boundary on (1 1 1) in fcc Ag"], "definition": "A segregation energy is that of the cell with the guest at a site, less that with it at the reference, 7.1 Å from the fault's middle. A negative one means that the fault binds the guest.", "method": "r²SCAN in VASP 6.6.1, with plane waves and PAW, in a fixed periodic cell of 168 sites, in which the faults lie 17 Å apart and the guest 10.1 Å from its images. The learned potential PET-MAD, which knows no charge, relaxed 12 starts, with the guest or its neighbours pushed off each site. r²SCAN relaxed every atom, from each ideal site, with no shake to break a start's symmetry. It took the PAW files Ag and Au, and our own optimiser moved the atoms. Any Bader charges are critic2's, on VASP's grid, and any moments are within the PAW spheres. The plane waves had a cutoff of 350 eV, with Gaussian smearing of 0.2 eV, and energies are taken to zero width. It was relaxed on 4×4×1 k-points, and its energy is on 6×6×2. Each final structure was run with and without spin, on the coarser mesh, and the lower state kept. PBEsol and RPBE repeated the main sites as single points on r²SCAN's structures, at 350 and 350 eV. The structures were scaled by 0.987 for PBEsol and 1.026 for RPBE, which brings the pure host to that functional's own volume. There is no spin–orbit coupling, and no vibration or temperature. Neighbours are listed out to 3.54 Å, or to 1.22 times the nearest one's distance if that is more. The clean fault's and the perfect crystal's values are from smaller cells, with their own meshes and cutoffs.", "known_errors": "No segregation energy has been checked directly. The changes that they imply in an intrinsic fault's energy missed their check against four measured alloys of Cu and Ag, with 5 to 10% of solute: all fell, as measured, but the median error was 75% (8 mJ/m²), and the three of Cu fell too far. Wider or longer cells, or denser k-meshes, moved the energies of ten substitutional solutes in nonmagnetic elemental metals by 0.005 eV (5%) on average, and at most by 0.02. Larger cells weren't tried in compounds. A search with three times the starts and no symmetry changed one of 13 cases drawn at random, none of them an interstitial, by over 0.01 eV. That was Ni in TiN, by 0.06, which can leave its site in several directions. A metal's expansion is an estimate, corrected by the finer mesh's stress and a guessed stiffness, and can differ by 0.05 Å from its relaxed structure's. Any checks and tests that are quoted were made in another program, our DFT code, on like cells. On six nonmagnetic solutes in metals, the two programs' segregation energies differed on average by 0.005 eV (6%) in r²SCAN, and 0.006 (9%) in PBEsol and RPBE.", "segregation_energy_on_the_site_nearest_the_fault's_middle_eV": {"r2SCAN": 0.003, "PBEsol": 0.004, "RPBE": 0.002}, "agreement": "Every method is within 0.01 of zero.", "lowest_site_near_the_fault": {"height_ang": -2.38, "segregation_energy_eV": {"r2SCAN": 0.001, "PBEsol": 0.001, "RPBE": 0.001}}, "sites": [{"height_ang": 0.0, "segregation_energy_eV": {"r2SCAN": 0.003, "PBEsol": 0.004, "RPBE": 0.002}, "r2SCAN": {"without_the_guest": {"stacking": "hexagonal", "neighbours_ang": "6 Ag at 2.904, 6 Ag at 2.909"}, "neighbours_ang": "6 Ag at 2.906, 6 Ag at 2.911", "move_off_the_site_ang": 0.0, "bader_charge_e": -0.4, "segregation_on_the_coarser_mesh_eV": 0.002}}, {"height_ang": -2.38, "segregation_energy_eV": {"r2SCAN": 0.001, "PBEsol": 0.001, "RPBE": 0.001}, "r2SCAN": {"without_the_guest": {"stacking": "cubic", "neighbours_ang": "9 Ag at 2.904, 3 Ag at 2.909"}, "neighbours_ang": "9 Ag at 2.906, 3 Ag at 2.911", "move_off_the_site_ang": 0.0, "bader_charge_e": -0.4, "segregation_on_the_coarser_mesh_eV": 0.001}}, {"height_ang": -4.75, "segregation_energy_eV": {"r2SCAN": 0.0}, "r2SCAN": {"without_the_guest": {"stacking": "cubic", "neighbours_ang": "12 Ag at 2.905"}, "neighbours_ang": "12 Ag at 2.906", "move_off_the_site_ang": 0.0, "bader_charge_e": -0.4, "segregation_on_the_coarser_mesh_eV": 0.001}}, {"height_ang": -7.12, "role": "the reference", "stands_at_eV": 0.0, "r2SCAN": {"without_the_guest": {"stacking": "cubic", "neighbours_ang": "12 Ag at 2.905"}, "neighbours_ang": "12 Ag at 2.906", "move_off_the_site_ang": 0.0, "bader_charge_e": -0.4}}], "clean_fault_r2SCAN": {"energy_mJ_per_m2": 9.3, "expansion_along_the_normal_ang": 0.01, "volume_for_each_site_ang3": 17.33}, "perfect_crystal_r2SCAN": {"space_group": "Fm-3m (225)", "unstrained_cell_to_which_the_indices_refer": {"a_ang": 4.106, "b_ang": 4.106, "c_ang": 4.106, "alpha": 90.0, "beta": 90.0, "gamma": 90.0}, "bulk_modulus_at_fixed_shape_and_sites_GPa": 103}, "structures_r2SCAN": {"about": "The atoms are those nearest the guest, in Å from it, with z along the fault's normal.", "cell_ang": [[8.711, -5.029, 0.0], [0.0, 10.058, 0.0], [0.0, 0.0, 33.229]], "at_a_height_of_0.0_ang": ["Au 0.000 0.000 0.000", "Ag 1.452 2.517 0.000", "Ag 2.906 -0.001 0.000", "Ag -1.454 -2.516 0.000", "Ag 1.454 -2.516 0.000", "Ag -2.906 -0.001 0.000", "Ag -1.452 2.517 0.000", "Ag 1.453 0.839 -2.379", "Ag 1.453 0.839 2.379", "Ag 0.000 -1.677 -2.379", "Ag 0.000 -1.677 2.379", "Ag -1.453 0.839 -2.379", "Ag -1.453 0.839 2.379", "Ag -2.908 -1.679 -2.380", "Ag -2.908 -1.679 2.380", "Ag 2.908 -1.679 -2.380", "Ag 2.908 -1.679 2.380", "Ag 0.000 3.357 -2.380", "Ag 0.000 3.357 2.380", "Ag 4.355 2.514 0.000", "Ag 0.000 -5.028 0.000", "Ag -4.355 2.514 0.000", "Ag 2.902 3.353 -2.377", "Ag 2.902 3.353 2.377", "Ag 4.354 0.837 -2.377", "Ag 4.354 0.837 2.377", "Ag -1.453 -4.189 -2.377", "Ag -1.453 -4.189 2.377", "Ag 1.453 -4.189 -2.377", "Ag 1.453 -4.189 2.377"], "at_the_reference": ["Au 0.000 0.000 0.000", "Ag 1.453 2.516 0.000", "Ag 2.906 0.000 0.000", "Ag -1.453 -2.516 0.000", "Ag 1.453 -2.516 0.000", "Ag -2.906 0.000 0.000", "Ag -1.453 2.516 0.000", "Ag 1.453 0.839 -2.374", "Ag -1.453 -0.839 2.375", "Ag 1.453 -0.839 2.375", "Ag 0.000 -1.677 -2.374", "Ag 0.000 1.677 2.375", "Ag -1.453 0.839 -2.374", "Ag -2.907 -1.679 -2.375", "Ag 2.907 -1.679 -2.375", "Ag 0.000 3.357 -2.375", "Ag 2.907 1.679 2.376", "Ag 0.000 -3.357 2.376", "Ag -2.907 1.679 2.376", "Ag -4.354 -0.837 2.373", "Ag 2.902 3.353 -2.372", "Ag -2.902 -3.353 2.373", "Ag 4.354 0.837 -2.372", "Ag -4.355 -2.515 0.000", "Ag -1.453 -4.189 -2.372", "Ag 0.000 5.029 0.000", "Ag 2.902 -3.353 2.373", "Ag 1.453 -4.189 -2.372", "Ag 4.354 -0.837 2.373", "Ag -4.354 0.837 -2.372"]}, "run_times": ["r²SCAN relaxation of the perfect crystal, in VASP (1 atoms): 360 s on 16 vCPUs (AMD EPYC).", "r²SCAN relaxation of a fault, with single points of it and of the perfect crystal, in VASP (14 atoms): 1,988 s on 32 vCPUs (AMD EPYC).", "a search of a guest's sites and forms on the learned potential PET-MAD (168 atoms): 55 s on 16 vCPUs (Intel Xeon).", "r²SCAN runs of the wide cell without a guest, in VASP, 2 runs (168 atoms): 4,396 to 20,328 s each on 32 vCPUs (AMD EPYC, Intel Xeon).", "r²SCAN relaxation and single point of a guest at one site, in VASP, 4 runs (168 atoms): 7,141 to 14,933 s each on 32 vCPUs (AMD EPYC).", "PBEsol search for the perfect crystal's volume, in VASP (1 atoms): 79 s on 16 vCPUs (AMD EPYC).", "PBEsol single points on r²SCAN's structures, in VASP, 3 runs (168 atoms): 3,886 to 5,682 s each on 32 vCPUs (AMD EPYC).", "RPBE search for the perfect crystal's volume, in VASP (1 atoms): 108 s on 16 vCPUs (AMD EPYC).", "RPBE single points on r²SCAN's structures, in VASP, 3 runs (168 atoms): 4,459 to 10,606 s each on 32 vCPUs (AMD EPYC)."]}